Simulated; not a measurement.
{"material": "amorphous SiO₂/largely crystalline HfO₂ with an oxide layer of 75% Nb and 25% Zr", "family": "dipole layers between amorphous silica and largely crystalline hafnia", "design": {"dopant": "Nb", "codopant": "Zr", "share": 25}, "added_cations_1e14_per_cm2": {"Nb": 5.44, "Zr": 1.81}, "method": "Learned potentials made this structure. NEP89 quenched the two films, and PET-MAD relaxed them, and then, with every mass set to 25 u, melted the middle of the stack at 5000 K, held it at 3200 K for 4.5 ps, cooled it to 1400 K in 9 ps and then to 100 K, and relaxed it. r²SCAN at 500 eV (PAW, Γ point, dipole correction) then relaxed it for up to 12 steps, towards 0.12 eV/Å. Atoms tagged 0 stayed where the potentials put them, and those tagged 2 moved as one body. The undoped stacks' and crystalline oxides' values were calculated beforehand in the DFT code, with the same PAW files. A threshold shift is the vacuum step of a blank, which is the same stack with a layer of HfO₂, less this stack's.", "check_against_measurements": "This method missed its check: for six elements, differences between mean shifts were 0.32 V off, where 0.25 was allowed and predicting no change gives 0.44. That supports a large change's direction, and not its size. The other quantities are unchecked. No measured shift was compared for Nb. No measured shift was compared for Zr.", "limits": "There is no silicon channel, gate metal or fixed charge, and the layer was put at the interface by hand. The potentials have no explicit long-range electrostatics. PET-MAD's energies favour large dipoles more than r²SCAN's do, so it probably exaggerates differences between layers. The slab's free faces can set its gap. The melt's height is fixed by an assumed volume for each oxide, which the added thickness mostly repeats.", "note": "This is one small glass. Its step scatters from glass to glass by 0.6 to 1.2 V, depending on the layer, so only the mean of many is a prediction. A state's shares are as the DFT code divides it among the atoms, and another division would give other shares.", "zero_of_the_shifts": "The blank only adds HfO₂ to HfO₂, which should shift nothing, yet its vacuum step lies 0.26 ± 0.05 V from that of the stack with no layer, for an unknown cause. So the zero of these shifts is unsure by about that much, and those from the blank were mostly more negative than the measured ones. This layer's mean shift is negative from the blank and positive from the stack with no layer, so the calculation doesn't show which way it moves a threshold.", "threshold_shift_of_all_cells_V": {"mean": -0.156, "standard_error": 0.06, "cells": 126, "mean_from_the_stack_with_no_layer": 0.112}, "r2SCAN": {"vacuum_step_hafnia_less_silica_eV": -1.944, "slab_gap_eV": 3.384, "highest_filled_state_shares": {"Si": 0.01, "O": 0.95, "Hf": 0.03, "Zr": 0.0, "Nb": 0.01}, "lowest_empty_state_shares": {"Si": 0.0, "O": 0.31, "Hf": 0.03, "Zr": 0.06, "Nb": 0.6}, "threshold_shift_V": 0.328, "largest_force_left_eV_per_angstrom": 0.104, "dopants": {"Nb": {"effective_coordination_number": 4.97, "oxygen_bond_angstrom": 1.945, "share_of_its_oxygens_on_Si": 0.15, "share_of_its_oxygens_on_Hf": 0.54}, "Zr": {"effective_coordination_number": 4.88, "oxygen_bond_angstrom": 2.046, "share_of_its_oxygens_on_Si": 0.4, "share_of_its_oxygens_on_Hf": 0.2}}, "Si_O_Si_bridges": 44, "oxygens_on_one_Si": 8, "O_O_bonds": 0}, "structure_from_the_learned_potentials": {"cell_angstrom": [10.5, 10.5, 29.0], "elements": "Si O Si O O O O O O Si O O O O Si Si O Si O Si O O O O Si O Si Si O O Si O O Si Si Si O O O Si O Si O O O Si Si Si Si O O O O O O O O O O O Si Si O O Si O O Si O O O O Hf O O O O O O O O O O O Hf Hf Hf O Hf O O O O O Hf Hf O O Hf O Hf O O O Hf O O O O Hf Hf O O Hf O O O O Hf Hf O O Hf Hf O O Hf O O Hf O O O Hf Hf O O O Hf O Hf O Hf O O O Zr O Nb O O O O O Nb O O Nb O O O O O O O Nb Nb O O Nb Zr", "tags": "111010101100101011100001100001100000100110101101111001101110001000011100111121222112111212221112212122221211222122212111211211122111122112212222111111111111111111111111111", "positions_angstrom": [[5.134, 9.618, 11.271], [9.832, 9.706, 11.898], [2.574, 8.618, 11.288], [9.895, 1.526, 5.965], [6.049, 2.245, 11.865], [2.95, 8.216, 5.242], [6.278, 10.12, 12.322], [3.954, 6.67, 8.667], [7.849, 4.072, 10.182], [9.071, 0.278, 10.937], [7.539, 0.433, 5.196], [5.524, 9.154, 5.168], [4.045, 8.614, 12.015], [8.316, 4.594, 7.608], [6.864, 1.149, 12.722], [4.426, 3.384, 8.49], [3.548, 2.382, 12.466], [7.209, 4.722, 8.773], [1.706, 2.434, 10.332], [0.412, 2.685, 6.508], [1.203, 8.597, 7.154], [1.874, 0.763, 8.132], [1.94, 2.366, 6.091], [9.821, 5.911, 10.78], [8.363, 6.48, 13.679], [10.326, 4.081, 5.943], [7.068, 9.426, 5.638], [8.041, 10.284, 8.237], [0.317, 2.795, 8.136], [5.436, 8.756, 9.885], [0.615, 10.104, 12.848], [9.375, 7.399, 7.188], [2.1, 6.208, 6.737], [9.219, 7.242, 5.57], [4.06, 9.236, 5.897], [2.875, 1.327, 6.942], [0.637, 1.2, 13.16], [3.12, 4.274, 8.162], [8.546, 5.795, 5.245], [8.226, 5.594, 10.749], [5.019, 6.129, 18.048], [1.636, 7.568, 5.964], [0.744, 9.146, 14.155], [5.764, 4.244, 8.137], [10.195, 0.98, 9.993], [4.581, 2.039, 11.278], [8.265, 1.59, 6.073], [4.201, 8.269, 8.915], [0.582, 6.788, 10.288], [4.465, 3.061, 10.049], [7.937, 10.219, 9.862], [0.289, 7.352, 5.038], [3.415, 0.221, 5.898], [5.184, 4.622, 15.784], [2.849, 8.752, 9.691], [9.588, 9.929, 7.902], [7.343, 6.238, 9.489], [4.414, 0.499, 10.769], [8.344, 1.223, 12.038], [7.849, 1.303, 7.652], [10.303, 8.498, 7.951], [2.657, 5.803, 8.211], [1.462, 5.895, 9.285], [7.112, 9.356, 7.27], [8.732, 4.411, 6.064], [4.313, 8.902, 7.448], [8.168, 8.371, 5.036], [0.907, 1.681, 9.155], [1.889, 9.946, 11.859], [10.483, 8.068, 9.489], [4.19, 2.051, 7.588], [7.878, 3.098, 5.572], [4.217, 9.663, 18.795], [0.711, 3.011, 20.036], [0.688, 5.687, 20.284], [9.604, 3.052, 18.115], [0.659, 4.058, 23.963], [7.223, 6.224, 14.844], [4.16, 4.058, 23.963], [0.66, 9.307, 23.963], [9.412, 1.649, 21.954], [3.94, 0.375, 20.341], [2.465, 3.059, 18.031], [7.66, 9.306, 23.962], [7.545, 10.046, 18.218], [2.334, 8.446, 15.858], [5.808, 6.931, 19.781], [4.161, 9.306, 23.963], [2.45, 6.991, 19.758], [5.911, 9.624, 22.143], [5.909, 1.651, 21.954], [9.411, 9.623, 22.142], [9.07, 8.724, 18.959], [9.278, 0.476, 15.22], [4.096, 4.325, 18.547], [2.41, 8.156, 23.534], [4.157, 6.866, 23.901], [4.338, 2.011, 16.106], [9.411, 2.907, 23.536], [0.213, 4.585, 16.387], [4.161, 5.492, 22.433], [7.662, 4.057, 23.964], [7.663, 6.865, 23.904], [4.162, 1.617, 23.91], [9.481, 6.98, 19.838], [2.41, 4.376, 22.145], [2.363, 5.585, 18.3], [7.892, 9.149, 16.436], [9.411, 4.371, 22.141], [5.911, 2.906, 23.537], [9.411, 8.156, 23.534], [7.677, 0.492, 20.172], [0.66, 6.865, 23.907], [4.162, 0.244, 22.438], [2.405, 6.902, 21.95], [4.176, 5.596, 20.282], [0.661, 1.616, 23.909], [2.804, 10.401, 15.631], [0.688, 4.399, 18.528], [0.508, 9.676, 18.606], [2.412, 1.654, 21.955], [4.137, 2.953, 20.054], [9.34, 1.943, 19.854], [2.41, 2.908, 23.538], [0.693, 0.46, 20.253], [2.668, 8.43, 17.936], [2.389, 1.815, 19.847], [5.912, 4.374, 22.145], [5.911, 6.9, 21.951], [6.042, 2.051, 19.789], [7.633, 6.207, 20.269], [2.438, 0.513, 18.192], [0.654, 1.786, 16.282], [7.662, 0.242, 22.436], [0.66, 5.493, 22.434], [0.502, 9.143, 16.655], [9.656, 5.746, 18.28], [7.661, 1.615, 23.905], [0.662, 0.244, 22.437], [7.475, 1.347, 16.996], [7.663, 5.491, 22.434], [9.414, 6.899, 21.952], [5.91, 8.157, 23.533], [2.412, 9.628, 22.146], [7.715, 3.04, 20.082], [9.545, 5.498, 14.288], [6.198, 2.641, 15.966], [6.117, 8.603, 18.709], [1.198, 4.905, 14.729], [8.236, 3.528, 15.843], [7.336, 6.124, 17.311], [1.961, 6.563, 15.06], [4.09, 8.159, 20.133], [8.705, 8.064, 13.813], [2.536, 1.613, 16.363], [9.503, 0.582, 18.175], [2.252, 3.423, 15.124], [9.39, 9.078, 15.327], [9.613, 7.217, 16.118], [6.689, 1.595, 14.268], [1.097, 4.454, 12.9], [0.819, 8.167, 19.881], [5.76, 3.287, 18.076], [1.563, 7.343, 11.481], [7.759, 6.016, 12.246], [9.253, 1.998, 16.489], [5.692, 6.32, 16.177], [5.663, 0.533, 18.418], [4.402, 7.641, 15.814], [8.892, 5.6, 16.366], [1.641, 2.64, 12.281]]}, "structure_after_r2SCAN": {"cell_angstrom": [10.5, 10.5, 29.0], "elements": "Si O Si O O O O O O Si O O O O Si Si O Si O Si O O O O Si O Si Si O O Si O O Si Si Si O O O Si O Si O O O Si Si Si Si O O O O O O O O O O O Si Si O O Si O O Si O O O O Hf O O O O O O O O O O O Hf Hf Hf O Hf O O O O O Hf Hf O O Hf O Hf O O O Hf O O O O Hf Hf O O Hf O O O O Hf Hf O O Hf Hf O O Hf O O Hf O O O Hf Hf O O O Hf O Hf O Hf O O O Zr O Nb O O O O O Nb O O Nb O O O O O O O Nb Nb O O Nb Zr", "tags": "111010101100101011100001100001100000100110101101111001101110001000011100111121222112111212221112212122221211222122212111211211122111122112212222111111111111111111111111111", "positions_angstrom": [[5.079, 9.548, 11.237], [9.738, 9.572, 11.805], [2.543, 8.529, 11.259], [9.895, 1.526, 5.965], [6.055, 2.127, 11.752], [2.95, 8.216, 5.242], [6.265, 9.993, 12.246], [3.954, 6.67, 8.667], [7.858, 4.003, 10.099], [9.038, 0.239, 10.91], [7.539, 0.433, 5.196], [5.524, 9.154, 5.168], [4.01, 8.528, 11.985], [8.316, 4.594, 7.608], [6.806, 1.017, 12.64], [4.426, 3.384, 8.49], [3.561, 2.333, 12.481], [7.2, 4.693, 8.737], [1.706, 2.304, 10.408], [0.412, 2.685, 6.508], [1.203, 8.597, 7.154], [1.874, 0.763, 8.132], [1.94, 2.366, 6.091], [9.749, 5.923, 10.798], [8.059, 6.185, 13.558], [10.326, 4.081, 5.943], [7.068, 9.426, 5.638], [8.041, 10.284, 8.237], [0.317, 2.795, 8.136], [5.414, 8.72, 9.858], [0.488, 9.888, 12.807], [9.375, 7.399, 7.188], [2.1, 6.208, 6.737], [9.219, 7.242, 5.57], [4.06, 9.236, 5.897], [2.875, 1.327, 6.942], [0.539, 0.953, 13.221], [3.12, 4.274, 8.162], [8.546, 5.795, 5.245], [8.183, 5.52, 10.672], [4.554, 5.682, 17.81], [1.636, 7.568, 5.964], [0.505, 8.809, 14.024], [5.764, 4.244, 8.137], [10.164, 0.96, 9.992], [4.543, 1.984, 11.248], [8.265, 1.59, 6.073], [4.176, 8.261, 8.897], [0.537, 6.742, 10.263], [4.434, 3.029, 10.042], [7.891, 10.212, 9.849], [0.289, 7.352, 5.038], [3.415, 0.221, 5.898], [4.861, 4.3, 15.509], [2.819, 8.731, 9.674], [9.588, 9.929, 7.902], [7.319, 6.201, 9.436], [4.34, 0.433, 10.777], [8.33, 1.133, 12.075], [7.849, 1.303, 7.652], [10.303, 8.498, 7.951], [2.657, 5.803, 8.211], [1.423, 5.865, 9.253], [7.112, 9.356, 7.27], [8.732, 4.411, 6.064], [4.313, 8.902, 7.448], [8.168, 8.371, 5.036], [0.9, 1.668, 9.165], [1.821, 9.81, 11.888], [10.478, 8.049, 9.484], [4.19, 2.051, 7.588], [7.878, 3.098, 5.572], [3.788, 9.2, 18.566], [0.269, 2.529, 19.832], [0.225, 5.213, 20.067], [9.135, 2.635, 17.946], [0.201, 3.56, 23.735], [6.901, 5.932, 14.692], [3.702, 3.56, 23.735], [0.202, 8.809, 23.736], [8.954, 1.151, 21.726], [3.526, -0.093, 20.113], [2.011, 2.628, 17.832], [7.202, 8.808, 23.735], [7.111, 9.612, 17.976], [1.954, 8.074, 15.658], [5.368, 6.468, 19.533], [3.703, 8.808, 23.735], [2.002, 6.547, 19.54], [5.453, 9.126, 21.916], [5.45, 1.153, 21.726], [8.953, 9.125, 21.915], [8.624, 8.273, 18.732], [8.908, 0.126, 15.008], [3.636, 3.879, 18.346], [1.951, 7.658, 23.306], [3.699, 6.368, 23.673], [3.87, 1.756, 15.924], [8.953, 2.409, 23.308], [-0.216, 4.158, 16.196], [3.703, 4.994, 22.205], [7.204, 3.559, 23.736], [7.205, 6.367, 23.676], [3.704, 1.119, 23.682], [9.021, 6.531, 19.629], [1.952, 3.878, 21.917], [1.908, 5.14, 18.098], [7.489, 8.787, 16.181], [8.953, 3.873, 21.913], [5.453, 2.408, 23.309], [8.953, 7.658, 23.306], [7.216, 0.018, 19.943], [0.202, 6.367, 23.679], [3.704, -0.254, 22.21], [1.946, 6.404, 21.722], [3.734, 5.132, 20.053], [0.203, 1.118, 23.681], [2.475, 10.026, 15.452], [0.242, 3.936, 18.334], [0.052, 9.224, 18.423], [1.954, 1.156, 21.727], [3.682, 2.489, 19.839], [8.884, 1.478, 19.642], [1.952, 2.41, 23.31], [0.254, -0.019, 20.046], [2.206, 7.993, 17.754], [1.948, 1.351, 19.63], [5.454, 3.876, 21.917], [5.453, 6.402, 21.724], [5.581, 1.573, 19.571], [7.181, 5.742, 20.05], [2.025, 0.08, 17.979], [0.229, 1.379, 16.194], [7.204, -0.256, 22.208], [0.202, 4.995, 22.206], [0.108, 8.759, 16.458], [9.21, 5.297, 18.086], [7.202, 1.117, 23.678], [0.204, -0.254, 22.209], [7.08, 1.0, 16.835], [7.205, 4.993, 22.206], [8.956, 6.401, 21.724], [5.452, 7.659, 23.305], [1.954, 9.13, 21.918], [7.248, 2.557, 19.883], [9.205, 5.143, 14.132], [5.761, 2.337, 15.82], [5.689, 8.156, 18.488], [0.746, 4.579, 14.53], [7.809, 3.22, 15.7], [6.895, 5.793, 17.157], [1.558, 6.195, 14.918], [3.66, 7.693, 19.908], [8.461, 7.754, 13.624], [2.096, 1.219, 16.146], [9.072, 0.143, 17.974], [1.771, 3.0, 14.785], [9.054, 8.747, 15.155], [9.193, 6.851, 15.957], [6.443, 1.376, 14.173], [0.769, 4.208, 12.702], [0.356, 7.692, 19.673], [5.329, 2.89, 17.9], [1.55, 7.245, 11.453], [7.518, 5.787, 12.111], [8.813, 1.652, 16.285], [5.312, 5.993, 15.985], [5.216, 0.09, 18.152], [4.017, 7.326, 15.667], [8.474, 5.233, 16.21], [1.615, 2.413, 12.389]]}, "run_times": ["melt and quench of 2 cells with the learned potential PET-MAD, 64 runs (171 atoms): 4,089 to 6,558 s each on 4 vCPUs (AMD EPYC).", "r²SCAN relaxation, 128 runs (171 atoms): 105 to 1,025 s each on 16 vCPUs (AMD EPYC, Intel Xeon).", "HSE06 single point, 4 runs (171 atoms): 503 to 756 s each on 16 vCPUs (AMD EPYC)."]}